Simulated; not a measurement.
{"formula": "BaAg2SiSe2S2", "space_group": "C2", "property": "spin–orbit splittings at the band edges", "method": {"name": "r²SCAN with spin–orbit coupling", "program": "dft", "known_error": "In our tests on 11 semiconductors with no atom heavier than tellurium, r²SCAN's split-off energies were typically 5% under the measured ones (in Carrier and Wei, arXiv:cond-mat/0403409), while its gaps are usually too narrow, and its spin splittings have had only one test against measurement (Sakano et al., arXiv:1205.3005)."}, "notes": ["The bands, and so the gap, were made self-consistent with spin–orbit coupling, with no atom moved.", "Coordinates of k are in the reciprocal axes of the conventional cell.", "The remaining notes are on the crystal's structure and ground state.", "r²SCAN+rVV10 puts Cu's and Ag's filled d levels too high, so such a compound's gap is typically 0.6 to 1.1 eV too narrow, and can close."], "structure": {"cell": {"a": 10.549, "b": 6.901, "c": 6.897, "beta": 129.69}, "sites": [["Ag", "4c", 0.25, 0, 0.263], ["Ba", "2a", 0, 0.5141, 0], ["Si", "2b", 0, 0.9881, 0.5], ["Se", "4c", 0.1486, 0.1872, 0.8414], ["S", "4c", 0.1537, 0.8131, 0.4725]], "relaxed_in": "r²SCAN+rVV10", "starting_structure": "a calculated one from the Open Quantum Materials Database"}, "values": {"r²SCAN_gap_without_the_coupling_eV": 1.06, "r²SCAN_gap_with_the_coupling_eV": 1.05, "valence_top_at": "zone-boundary point k = (1, 0, 0)", "conduction_bottom_at": "Γ", "valence_spin_splitting_meV": 0, "valence_spin_splitting_coefficient_α_eV_Å": 0.09, "conduction_spin_splitting_meV": 0, "conduction_spin_splitting_coefficient_α_eV_Å": "under 0.05"}, "ground_state": {"method": "r²SCAN+rVV10", "program": "dft", "energy_above_hull_meV_per_atom": 13, "magnetic_order": "none"}, "notes_on_the_results": {"notes": ["Without the coupling, neither edge is a threefold level that lies clear of the other bands, so no split-off energy is given.", "Spins at the valence edge: the band's two branches lie within 1 meV of each other. Near the zone-boundary point k = (1, 0, 0) they part by 2αk, with a linear coefficient α of 0.09 eV Å roughly across [1 0 1] and next to nothing along it. The spins turn the opposite way to k as k goes round the point, in Dresselhaus's pattern. Their component along any one axis makes up at most 50% of their squared length, with each direction of k weighted by its splitting squared. Rashba's pattern makes up 13% of the spins' squared length, with the same weights.", "Spins at the conduction edge: the band's two branches lie within 1 meV of each other. Near Γ they have no splitting that is linear in k, or one with a coefficient under 0.05 eV Å. The fit gives about 0.043, which is too small to be resolved here."]}, "run_times": {"this_property": ["r²SCAN single point, 2 runs (8 atoms): 10 s (60 k-points) and 21 s (192 k-points) on 4 vCPUs (AMD EPYC).", "r²SCAN single point with band energies, 2 runs (8 atoms, 60 k-points): 15 s (bands at 22 k-points) and 31 s (bands at 116 k-points) on 4 vCPUs (AMD EPYC).", "r²SCAN+SOC single point with band energies (8 atoms, 60 k-points, with a search for the band edges over many further k-points): 35 s on 16 vCPUs (AMD EPYC).", "Together these used 14 vCPU-minutes."]}}